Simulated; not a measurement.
{"formula": "Zr3IrPtAuZn3", "space_group": "P-6", "property": "orbital make-up of the electronic states", "method": {"name": "r²SCAN, with Löwdin's projections of the states", "program": "our DFT code", "known_error": "In our tests on 61 crystals, our DFT code and VASP agreed within 0.05 eV on a centre and 1 point on a share nine times in ten, but another choice of orbitals often changes a share by 10 to 60% of itself, and typically moves a centre by 0.1 eV, or by 0.3 for an early metal's d and 0.7 for a metal's p."}, "notes": ["Our DFT code projects the states on free atoms' orbitals, made orthogonal by Löwdin's method, and our own script averages over energy, so counts and shares are approximate.", "A shell's centre is the mean energy of the middle 80% of its filled states, over all its element's atoms, and its marks are the means around their 10% and 90% points. Its count includes its share of the bonds, so a formally empty shell has one too.", "In our tests against measurement (in arXiv:1505.05245 and arXiv:2007.11150), r²SCAN put the d states of Zn and Cd 1.6 to 3.2 eV too high.", "Energies are from the Fermi level, and states are counted down to −12 eV, or −17 for Zr 4d and Zn 3d. A shell may have gaps between its marks, so its centre is a mean and needn't be a level. Weight in a distant band can pull a mark far out, and the centre too.", "Densities of states are of both spins, and are converged to about 5%, except beside narrow peaks and in dips. Those at the Fermi level are averaged over about 0.1 eV, so beside a steep edge they take in its tail.", "The rest of the states lies in shells that aren't named, such as most elements' outer s, or in no orbital, as between the atoms. Most metals' empty p shells aren't projected on, so their neighbours' counts and shares take in part of that weight.", "These states are calculated without spin–orbit coupling, which would split Au 5d, Ir 5d and Pt 5d."], "structure": {"cell": {"a": 7.283, "c": 3.426}, "sites": [["Zr", "3j", 0.0663, 0.3248, 0], ["Ir", "1b", 0, 0, 0.5], ["Pt", "1d", "1/3", "2/3", 0.5], ["Au", "1e", "2/3", "1/3", 0], ["Zn", "3k", 0.3944, 0.3346, 0.5]], "relaxed_in": "r²SCAN", "starting_structure": "a calculated one from the Open Quantum Materials Database"}, "values": {"filled_shells": {"Zr 4d": {"electrons_per_atom": 3.2, "centre_eV": -2.5, "lower_mark_eV": -5.7, "upper_mark_eV": -0.3}, "Ir 5d": {"electrons_per_atom": 8.0, "centre_eV": -3.2, "lower_mark_eV": -4.7, "upper_mark_eV": -1.7}, "Pt 5d": {"electrons_per_atom": 9.0, "centre_eV": -3.91, "lower_mark_eV": -5.2, "upper_mark_eV": -2.4}, "Au 5d": {"electrons_per_atom": 9.6, "centre_eV": -5.28, "lower_mark_eV": -7.0, "upper_mark_eV": -4.0}, "Zn 3d": {"electrons_per_atom": 9.9, "centre_eV": -7.34, "lower_mark_eV": -7.6, "upper_mark_eV": -6.6}}, "states_at_the_fermi_level_per_eV_per_atom": 0.47, "mean_states_per_eV_per_atom_in_ranges_from_the_fermi_level": {"−1.5 to 0 eV": 0.54, "−0.3 to 0 eV": 0.64, "0 to 0.3 eV": 0.52, "0 to 1.5 eV": 0.48}, "shares_at_the_fermi_level_percent": {"Zr 4d": 53, "Ir 5d": 5, "Pt 5d": 4, "Au 5d": 1, "Zn 3d": 1, "the rest": 36}, "states_at_the_fermi_level_per_eV_per_atom_of_its_element": {"Zr 4d": 0.74, "Ir 5d": 0.21, "Pt 5d": 0.16, "Au 5d": 0.059, "Zn 3d": 0.007}}, "ground_state": {"method": "r²SCAN", "program": "our DFT code", "energy_above_hull_meV_per_atom": 0, "magnetic_order": "none"}, "notes_on_the_results": {"notes": ["Within 1.5 eV of the Fermi level the density of states, per eV and atom and averaged over about 0.1 eV, is highest (0.98) at +1.45 eV. Within 1.5 eV of the Fermi level it is lowest (0.23) at +0.65 eV."]}, "run_times": {"this_property": ["Our DFT code, r²SCAN single point with density of states (9 atoms, 360 k-points, 2,299-point k-mesh for the density of states): 37 s on 16 vCPUs (AMD EPYC)."]}}